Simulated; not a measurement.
{"formula": "LaMgIrZn2", "space_group": "Imm2", "property": "orbital make-up of the electronic states", "method": {"name": "r²SCAN, with Löwdin's projections of the states", "program": "our DFT code", "known_error": "In our tests on 61 crystals, our DFT code and VASP agreed within 0.05 eV on a centre and 1 point on a share nine times in ten, but another choice of orbitals often changes a share by 10 to 60% of itself, and typically moves a centre by 0.1 eV, or by 0.3 for an early metal's d and 0.7 for a metal's p."}, "notes": ["Our DFT code projects the states on free atoms' orbitals, made orthogonal by Löwdin's method, and our own script averages over energy, so counts and shares are approximate.", "A shell's centre is the mean energy of the middle 80% of its filled states, over all its element's atoms, and its marks are the means around their 10% and 90% points. Its count includes its share of the bonds, so a formally empty shell has one too.", "In our tests against measurement (in arXiv:1505.05245 and arXiv:2007.11150), r²SCAN put the d states of Zn and Cd 1.6 to 3.2 eV too high.", "Energies are from the Fermi level, and states are counted down to −12 eV, or −17 for La 5d and Zn 3d. A shell may have gaps between its marks, so its centre is a mean and needn't be a level. Weight in a distant band can pull a mark far out, and the centre too.", "Densities of states are of both spins, and are converged to about 5%, except beside narrow peaks and in dips. Those at the Fermi level are averaged over about 0.1 eV, so beside a steep edge they take in its tail.", "The d shell of La is wide enough to take in part of the neighbours' states, so its weight in the filled states and at the Fermi level can be too high.", "The f shell of La is empty in the free atom, so its count is mixed in from other states, and its weight in the filled states and at the Fermi level depends much on the projection.", "These states are calculated without spin–orbit coupling, which would split Ir 5d."], "caution": "Some of these results are doubtful; see the notes after them.", "values": {"filled_shells": {"La 5d": {"electrons_per_atom": 2.5, "centre_eV": -2.66, "lower_mark_eV": -5.4, "upper_mark_eV": -0.4}, "La 4f": {"electrons_per_atom": 0.2, "centre_eV": -1.78, "lower_mark_eV": -3.7, "upper_mark_eV": -0.3}, "Ir 5d": {"electrons_per_atom": 8.4, "centre_eV": -2.47, "lower_mark_eV": -3.8, "upper_mark_eV": -1.4}, "Zn 3d": {"electrons_per_atom": 10.0, "centre_eV": -7.45, "lower_mark_eV": -7.7, "upper_mark_eV": -7.2}}, "states_at_the_fermi_level_per_eV_per_atom": 0.43, "mean_states_per_eV_per_atom_in_ranges_from_the_fermi_level": {"−1.5 to 0 eV": 0.42, "−0.3 to 0 eV": 0.39, "0 to 0.3 eV": 0.54, "0 to 1.5 eV": 0.54}, "shares_at_the_fermi_level_percent": {"La 5d": 29, "Ir 5d": 15, "La 4f": 4, "Zn 3d": 1, "the rest": 51}, "states_at_the_fermi_level_per_eV_per_atom_of_its_element": {"La 5d": 0.62, "La 4f": 0.095, "Ir 5d": 0.33, "Zn 3d": 0.008}}, "structure": {"cell": {"a": 4.01, "b": 4.1, "c": 12.258}, "sites": [["La", "2a", 0, 0, 0], ["Mg", "2b", 0, 0.5, 0.2274], ["Ir", "2a", 0, 0, 0.5782], ["Zn", "2a", 0, 0, 0.3719], ["Zn", "2b", 0, 0.5, 0.7255]], "relaxed_in": "r²SCAN", "starting_structure": "a calculated one from the Alexandria database"}, "ground_state": {"method": "r²SCAN", "program": "our DFT code", "energy_above_hull_meV_per_atom": 54, "magnetic_order": "none"}, "notes_on_the_results": {"notes": ["Within 1.5 eV of the Fermi level the density of states, per eV and atom and averaged over about 0.1 eV, is highest (0.86) at the lower end of that range. Within 1.5 eV of the Fermi level it is lowest (0.27) at −1.20 eV.", "The rest of the states lies in shells that aren't named, such as most elements' outer s, or in no orbital, as between the atoms. At the Fermi level it is so large that the named shells are a poor description. Most metals' empty p shells aren't projected on, so their neighbours' counts and shares take in part of that weight."]}, "run_times": {"this_property": ["Our DFT code, r²SCAN single point with density of states (5 atoms, 9×9×9 k-mesh, 17×17×17 k-mesh for the density of states): 28 s on 16 vCPUs (AMD EPYC)."]}}